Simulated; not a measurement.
{"formula": "MgPd4Ag4", "space_group": "I4/mmm", "property": "plasma frequency and Fermi velocity", "method": {"name": "r²SCAN", "program": "The DFT code and BoltzTraP2 26.3.1", "known_error": "In our tests on 28 metals, its plasma frequencies missed the measured ones by 13% in the median and were mostly too high, most of all in the magnets Fe and FeSn, at 1.7 and 2.6 times the measured."}, "notes": ["BoltzTraP2 interpolated the bands from 150 irreducible k-points. The sums over the Fermi surface are at 300 K, without spin–orbit coupling. The plasma frequency is Drude's, unscreened. All electrons are taken to have one mean free path λ, which isn't calculated. Correlations that make electrons heavier are left out."], "values": {"plasma_frequency_eV": 6.28, "rms_fermi_velocity_1e5_m_per_s": 8.83, "resistivity_times_mean_free_path_1e-16_ohm_m2": 11.4, "lowest_plasma_frequency_eV": 5.99, "highest_plasma_frequency_eV": 6.42, "resistivity_times_mean_free_path_along_best_axis_1e-16_ohm_m2": 11.2, "resistivity_times_mean_free_path_along_worst_axis_1e-16_ohm_m2": 11.8}, "structure": {"cell": {"a": 8.403, "c": 4.086}, "sites": [["Mg", "2a", 0, 0, 0], ["Pd", "8i", 0.3332, 0, 0], ["Ag", "8h", 0.3323, 0.3323, 0]], "relaxed_in": "r²SCAN", "starting_structure": "a calculated one from the Alexandria database"}, "ground_state": {"method": "r²SCAN", "program": "dft", "energy_above_hull_meV_per_atom": 55, "magnetic_order": "none"}, "notes_on_the_results": {"notes": ["The plasma frequency is 6.42 eV in the ab plane and 5.99 along c, with a root mean square of 6.28. On their own k-mesh, these sums have 0.31 states per eV and atom at the Fermi level.", "The resistivity times λ is 11.2 × 10⁻¹⁶ Ω m² in the ab plane and 11.8 along c, with a harmonic mean of 11.4."]}, "run_times": {"this_property": ["r²SCAN single point with band energies (9 atoms, 320 k-points, bands at 78 k-points): 17 s on 4 vCPUs (AMD EPYC).", "r²SCAN single point with band energies, 2 runs (9 atoms, 320 k-points): 11 s (bands at 150 k-points) and 14 s (bands at 320 k-points) on 16 vCPUs (AMD EPYC).", "BoltzTraP2, band interpolation and Boltzmann transport, 2 runs (9 atoms, 5 bands): 10 s (150 irreducible k-points) and 12 s (78 irreducible k-points) on 4 vCPUs (AMD EPYC).", "Together these used 9.3 vCPU-minutes."]}}